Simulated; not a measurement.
{"formula": "La2MnPd3As4", "space_group": "P-4m2", "property": "altermagnetism and spin splitting", "method": {"name": "r²SCAN", "program": "dft", "known_error": "Its classing of a given order agreed with a second analysis for all 137 antiferromagnets in our tests, so it is as sure as the calculated order and structure."}, "notes": ["These values belong to the calculated collinear order, which may well not be the real one, and another order would have others.", "In the calculated order, spins are opposed in all of the Mn–Mn pairs at 4.42 Å and in none at 6.25 Å. The real crystal's pattern can be another.", "The remaining notes are on the crystal's structure and ground state.", "r²SCAN can give a metal moments that are too large, or that the real one lacks, and can choose the wrong order."], "values": {"is_altermagnet": false, "largest_spin_moment_within_a_sphere_μB": 3.9}, "structure": {"cell": {"a": 4.416, "c": 10.185}, "sites": [["La", "2g", 0, 0.5, 0.2586], ["Mn", "1a", 0, 0, 0], ["Pd", "1b", 0.5, 0.5, 0], ["Pd", "2g", 0, 0.5, 0.6182], ["As", "1c", 0.5, 0.5, 0.5], ["As", "1d", 0, 0, 0.5], ["As", "2g", 0, 0.5, 0.8653]], "relaxed_in": "r²SCAN", "starting_structure": "a calculated one from the Alexandria database"}, "ground_state": {"method": "r²SCAN", "program": "dft", "energy_above_hull_meV_per_atom": 34, "magnetic_order": "antiferromagnetic"}, "notes_on_the_results": {"notes": ["It isn't an altermagnet, since a translation takes one spin's atoms to the other's, which makes the two spins' bands the same at every k-point. None of the orders that were searched is one."]}}